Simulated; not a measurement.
{"formula": "NaBaTbBr6", "space_group": "P-31c", "property": "vacancy", "of": {"defect": "Ba vacancy", "charge": 0}, "method": {"name": "r²SCAN+rVV10 supercell, relaxed in a fixed cell", "program": "our DFT code", "known_error": "In 25 pure metals the vacancy's energy was 0.3 eV from the measured one on average and up to 1.1 eV off, and five vacancies other than O's in compounds with a gap were 0.2 to 1.1 eV too low; no alloy or metallic compound was checked, and of magnetic compounds only two oxides, whose O vacancies were 0.3 and 0.9 eV too high."}, "notes": ["Only the neutral defect was calculated, though in a crystal with a gap a charged one may cost less.", "The remaining notes are on the crystal's structure and ground state.", "Tb is calculated as trivalent, with its 4f electrons held in the core, so their moment and levels are left out. Its PAW file is pslibrary's, regenerated with an added f projector that was set by agreement with VASP.", "The gap in r²SCAN+rVV10 is usually too narrow, but the 4f levels that are left out, above all Pr's and Tb's, can really lie inside a wide gap, and make the real one narrower still."], "caution": "Some of these results are doubtful; see the notes after them.", "values": {"formation_energy_with_its_atom_put_in_its_element_eV": null, "element_as": null, "change_of_net_moment_without_4f_moments_muB": null}, "structure": {"cell": {"a": 7.362, "c": 13.596}, "sites": [["Na", "2c", "1/3", "2/3", 0.25], ["Ba", "2b", 0, 0, 0], ["Tb", "2d", "2/3", "1/3", 0.25], ["Br", "12i", 0.0112, 0.3684, 0.6308]], "relaxed_in": "r²SCAN+rVV10", "starting_structure": "a calculated one from the Alexandria database"}, "ground_state": {"method": "r²SCAN+rVV10", "program": "our DFT code", "energy_above_hull_meV_per_atom": 46, "magnetic_order_without_4f_moments": "none"}, "notes_on_the_results": {"notes": ["Those differ slightly, which adds to the error of any difference between the runs, and can by itself fail a check.", "Its energy isn't settled. Of the 59 atoms over 5.4 Å away, it moves 37 by more than the 0.5 Å that is allowed. The largest such move is Br's 1.14 Å, so the supercell may be too small for it, or the crystal unstable. In a supercell of 72 atoms that repeats every 13.6 Å, the calculation gave 9.54 eV for the vacancy, against bcc Ba (space group Im-3m). The cell's net moment changed by 2.00 μB. A lone vacancy's energy in this crystal may be very different, so nothing here counts as a value. A learned potential (PET-OMat) gave DFT its first guess. Two further starting structures for DFT had a new bond between two of the vacancy's anions. One of those gave the lowest form, though those anions moved apart again."]}, "run_times": {"this_property": ["The learned potential PET-OMat, relaxations of a supercell with a vacancy (71 atoms, 1 defect position): 61 s on 16 vCPUs (AMD EPYC).", "Our DFT code, r²SCAN+rVV10 relaxation in a fixed cell, 7 runs (3 k-points): from 56 s (71 atoms, 7 steps) to 3.7 min (71 atoms, spin-polarised, 12 steps) on 16 vCPUs, summing to 14 min.", "Our DFT code, r²SCAN+rVV10 single point, 11 runs: from 25 s (71 atoms, 3 k-points, spin-polarised) to 1.7 min (71 atoms, 2×2×2 k-mesh, spin-polarised) on 16 vCPUs, summing to 8.8 min.", "Our DFT code, r²SCAN+rVV10 single point, 2 runs (18 atoms): 11 s (12 k-points) and 15 s (32 k-points) on 4 vCPUs (Intel Xeon).", "Our DFT code, r²SCAN+rVV10 single point, 4 runs (71 atoms, 3 k-points, spin-polarised): 3.2 to 7.1 min each on 16 vCPUs, summing to 19 min.", "Together these used 11 vCPU-hours.", "Its runs, timed or not, include those on the perfect crystal, but not any shared ones behind its element's energy."]}}